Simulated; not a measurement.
{"formula": "Pb2SmAl3O8", "space_group": "Pn-3m", "property": "point defect", "of": {"defect": "Tl on Pb's site"}, "method": {"name": "r²SCAN supercell at one k-point, searched from several starting structures in PBEsol, corrected for its size, and set against HSE06's band edges", "program": "VASP 6.6.1, with our DFT code for the band edges and the permittivity, and pydefect 0.10.1 for the correction", "known_error": "Twenty-four acceptors' levels were 0.26 eV from measured ones on average, and mostly too deep; formation energies were 0.5 eV off for Schottky and Frenkel pairs, nearly all in halides, and a like calculation of neutral oxygen vacancies was 0.8 eV off."}, "notes": ["Charges from +1 to −1 were calculated, in a supercell of 56 atoms whose images lie 9.5 Å apart. There, at one mean-value k-point, away from Γ, VASP relaxed nine defect structures with PBEsol, and then, with r²SCAN, the best at each charge that the defect held. A relaxation stops, often at its first step in the second functional, once it is predicted to gain under 4 meV more in the first or 8 meV in the second, and that gain is counted. One that runs out of steps may have up to 50 meV left. The size correction (after Kumagai and Oba) uses a static permittivity of 14.6.", "Only the nearest neighbours are listed, so longer bonds may be left out. In such a compound of Pb, HSE06's gap may be too wide as well as too narrow, and the levels' depths err with it. The edges' error also passes into the formation energies of charged states, and of those with a shallow or localised carrier.", "The remaining notes are on the crystal's structure and ground state.", "Sm is calculated as trivalent, with its 4f electrons held in the core, so their moment and levels are left out. Its PAW file is pslibrary's, regenerated with an added f projector that was set by agreement with VASP.", "Sm's empty 4f level may really lie below the conduction band, and narrow the gap.", "The gap in r²SCAN is usually too narrow, unless a real 4f level lies inside it.", "With spin–orbit coupling a gap in r²SCAN is usually too narrow, so it needn't be nearer the real one than the gap without.", "The ground state's values with spin–orbit coupling are our DFT code's without it, plus the changes that VASP finds in r²SCAN, since our DFT code can't add it with our PAW files that hold 4f electrons in the core."], "caution": "Some of these results are doubtful; see the notes after them.", "values": {"host_band_gap_eV": 4.07, "stable_charges": [1, -1], "further_charges_may_be_stable": true, "transition_levels": [{"charges": "+1/-1", "above_valence_band_eV": 1.27, "below_conduction_band_eV": 2.8}], "formation_energy_with_fermi_level_at_valence_band_top_eV": {"+1": -0.32, "0": 1.02, "-1": 2.23}, "formation_energy_with_fermi_level_in_mid_gap_eV": 0.19, "growth_for_these_energies": {"favours_the_defect": "most", "chemical_potentials_from_elements_at_0_K_eV": {"Tl": -0.5, "Pb": -1.4}, "in_equilibrium_with": ["the phases into which the crystal would decompose, in its place", "O₂ gas at 1000 K and 1 bar", "solid Al₂O₃ from the Materials Project", "solid PbO from the Materials Project", "solid TlAlO₂ from Alexandria"]}, "capture_of_a_carrier": {"charge_before": 0, "captures": "electron", "zero_phonon_line_eV": 2.87, "relaxation_energy_eV": 1.29, "mean_phonon_energy_meV": 43, "huang_rhys_factor": 30.2, "classical_barrier_to_nonradiative_capture_eV": 0.49, "emission_peak_if_radiative_eV": 1.58, "emission_width_at_300_K_eV": 0.67}}, "structure": {"origin_choice": 2, "cell": {"a": 9.506}, "sites": [["Pb", "8e", 0.3832, 0.3832, 0.3832], ["Sm", "4b", 0, 0, 0], ["Al", "12f", 0.5, 0.25, 0.75], ["O", "8e", 0.1404, 0.1404, 0.1404], ["O", "24k", 0.0928, 0.0928, 0.7642]], "relaxed_in": "r²SCAN", "starting_structure": "a measured one from the Crystallography Open Database"}, "ground_state": {"method": "r²SCAN", "program": "our DFT code", "energy_above_hull_meV_per_atom": 18, "magnetic_order_without_4f_moments": "none"}, "notes_on_the_results": {"notes": ["The perfect crystal gains by a distortion that a defect or a carrier set off in another calculation, so it is probably unstable at 0 K, and these numbers are for the undistorted form.", "Aligned by the mean electrostatic potential, HSE06's valence-band top lies 0.47 eV below r²SCAN's, and its conduction-band bottom 0.24 eV above r²SCAN's, whose gap is 3.37 eV with the supercell's settings. These values leave out spin–orbit coupling, which narrows the ground state's gap by 0.46 eV. The 4f electrons of Sm are held in the core, so any band edge, level or trapping that they would bring is left out. Unless it is said below, a deep level stays put while those edges move, so its depth changes by that edge's shift.", "The level (+1/−1) takes more than one electron at once, but there the charge 0 lies 0.07 eV higher, so near that a negative U isn't shown.", "At a charge of −1, it has 6 O at 2.66 to 3.12 Å, where Pb had 6 O at 2.33 to 3.15 Å. At a charge of +1, it has 6 O at 2.32 to 2.52 Å, where Pb had 3 O at 2.33 Å.", "These energies put the crystal 18 meV per atom above its competing phases of other formulas, which is within the functional's error, so it is taken as level with them, which narrows the chemical potentials' range or fixes them.", "At a charge of 0 the defect can capture an electron from the conduction-band bottom, which frees 2.87 eV. The atoms then move, by 5.6 amu^½ Å in mass-weighted distance, and give 1.29 eV to phonons, so the emission peaks at 1.58 eV. Of that relaxation, 0.40 eV is the correction for the cell's size, mostly for the ions' polarisation beyond it. The motion and its forces are only those within the cell. By the forces that set off that motion, the phonons' mean energy is 43 meV, and so the Huang–Rhys factor is 30. That makes the band 0.55 eV wide at half its height in the cold, and 0.67 eV at 300 K. The two states' parabolas cross 0.49 eV up, which is the classical barrier to capture without light. Any error in HSE06's gap passes into these energies. This capture is at the level (0/−1), 1.20 eV above the valence-band top and 2.87 eV below the conduction-band bottom. That isn't among the levels above, since the state at a charge of 0 misses being stable by 0.07 eV where it comes nearest. In that state, with one unpaired electron and 37% of the atoms' spin on one Tl, it has 6 O at 2.43 to 2.85 Å, where Pb had 3 O at 2.33 Å. Stiff modes rule the phonons' mean energy, so the Huang–Rhys factor is a lower bound. The electron is taken from its band's edge, though by this method it first traps itself in this crystal, by perhaps 0.24 eV, which would lower the zero-phonon line by as much. In our tests in GaN, this method's emission peaks were 0.15 to 0.9 eV too low.", "At a charge of +1 at least one starting structure didn't settle, or rearranged the whole cell, and is left out. Spin–orbit coupling is left out, and could move a level in the 6p shell of Tl by half an eV or more, though hardly one in its 6s shell.", "O₂ is taken as no richer than at 1000 K and 1 bar, and all else is at 0 K. With the Fermi level less than 0.32 eV above the valence-band top, or less than 1.85 eV below the conduction-band bottom, its energy is below zero, so it would form until it had pushed the Fermi level back.", "The remaining notes are on the crystal's structure and ground state.", "The ground state's band edges weren't searched for again with spin–orbit coupling, so its gap with that may be too wide."]}, "run_times": {"this_property": ["Our DFT code, r²SCAN single point (56 atoms, 3×3×3 k-mesh): 30 s on 4 vCPUs (Intel Xeon).", "Our DFT code, HSE06 single point with band energies (56 atoms, 2×2×2 k-mesh, bands at 1 k-point): 3.1 min on 32 vCPUs (Intel Xeon).", "Our DFT code, r²SCAN single point with band energies (56 atoms, 3×3×3 k-mesh, bands at 4 k-points): 13 s on 16 vCPUs (Intel Xeon).", "Our DFT code, r²SCAN DFPT Γ-point phonons, permittivity and Born charges with their ground state (56 atoms, 3×3×3 k-mesh): 25 min on 16 vCPUs (AMD EPYC).", "pydefect, finite-size charge corrections, 10 runs: 1 to 2 s each on 4 vCPUs (AMD EPYC), summing to 19 s.", "Its runs, timed or not, include those on the perfect crystal, and any on an element, but not those behind its hull of competing phases."]}}